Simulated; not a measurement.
{"formula": "Cr6CN", "space_group": "P-1", "property": "magnetic moments under pressure", "method": {"name": "r²SCAN, from cells of slightly less and more volume with the shape and atoms relaxed, at 0 K", "program": "dft", "known_error": "In our tests of r²SCAN on three strongly magnetic metals, the net moment's fall with pressure was within 12% of the measured one in two of them, but three times too small in YFe₂, and in 29 crystals whose d ln m/d ln V was 1 or more, another meta-GGA found no magnetic order in half, and typically differed by a factor of two in the rest."}, "notes": ["r²SCAN can give V, Cr or Mn moments that are too large, or that the real metal lacks, and may then make it far too soft. In one test, on ten metals in which a third or more of the atoms were of those elements and had at least 1 μB, three bulk moduli were 24 to 43% below the measured ones, and the rest within 18%.", "The remaining notes are on the crystal's structure and ground state.", "A non-collinear magnetic order, of which none was calculated, may be lower.", "r²SCAN can give a metal moments that are too large, or that the real one lacks, and can choose the wrong order.", "r²SCAN puts the magnetic metals Cr, Fe and Co too low in energy beside many of their compounds, so this crystal's energy above the hull may be too high."], "structure": {"cell": {"a": 4.634, "b": 4.842, "c": 5.177, "alpha": 66.2, "beta": 65.65, "gamma": 61.85}, "sites": [["Cr", "2i", 0.0397, 0.7534, 0.7403], ["Cr", "2i", 0.2826, 0.5924, 0.2113], ["Cr", "2i", 0.4011, 0.1034, 0.7175], ["C", "1a", 0, 0, 0], ["N", "1h", 0.5, 0.5, 0.5]], "relaxed_in": "r²SCAN", "starting_structure": "a calculated one from the Alexandria database"}, "values": {"log_moment_slope_with_log_volume": 1.95, "hydrostatic_bulk_modulus_GPa": 123}, "ground_state": {"method": "r²SCAN", "program": "dft", "energy_above_hull_meV_per_atom": 151, "magnetic_order": "antiferromagnetic"}, "notes_on_the_results": {"notes": ["With 2% less and more volume (steps of 0.02 in ln V), and the shape and atoms relaxed, in the same magnetic order, the pressure changes by +2.57 and −2.35 GPa, which is a bulk modulus of 123 GPa. Each 1% of volume changes a by 0.33%, b by 0.32% and c by 0.36%, and the angles too.", "The integral of the spin density's size, which is 1.90 μB per atom, changes by −4.02% when squeezed and by +3.80% when stretched, so d ln m/d ln V is 1.95.", "The remaining notes are on the crystal's structure and ground state.", "The crystal's relaxation began in space group R-3 with 8 atoms in the primitive cell, and didn't keep that symmetry."]}, "run_times": {"this_property": ["r²SCAN relaxation in a fixed cell, 11 runs (16 atoms, 495 k-points, spin-polarised): from 37 s (2 steps) to 2.8 min (5 steps) on 16 vCPUs, summing to 19 min."]}}